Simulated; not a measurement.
{"formula": "Ba3Si2", "space_group": "P4_32_12", "property": "refractive index and optical absorption", "method": {"name": "r²SCAN by independent particles, moved to HSE06's gap, without excitons, local fields, phonons or spin–orbit coupling", "program": "dft", "known_error": "In our tests on 54 crystals with direct gaps over 1.2 eV, it missed the refractive index measured below the gap by 3% on average, while Abbe numbers were about a quarter too high, and absorption near the edge was often only half the measured."}, "notes": ["Coordinates of k are in the reciprocal axes of the conventional cell."], "structure": {"cell": {"a": 6.297, "c": 17.064}, "sites": [["Ba", "4a", 0.1681, 0.1681, 0], ["Ba", "8b", 0.0764, 0.3512, 0.388], ["Si", "8b", 0.0756, 0.1445, 0.7929]], "relaxed_in": "r²SCAN", "starting_structure": "a guess, made by putting other elements into another crystal's structure, and relaxing or resizing it with learned potentials"}, "values": {"refractive_index_at_long_wavelengths": 4.48, "electronic_permittivity": 20.0, "refractive_index_at_589_nm": 3.89, "refractive_index_at_589_nm_by_polarisation": {"across c": 4.08, "along c": 3.53}, "birefringence_at_long_wavelengths": 0.143, "birefringence_at_589_nm": 0.547, "abbe_number": null, "onset_of_direct_absorption_at_1_per_μm_eV": 0.77, "onset_above_band_gap_eV": 0.05, "onset_of_direct_absorption_at_10_per_μm_eV": 0.88, "direct_absorption_at_589_nm_per_μm": 30, "efficiency_of_an_ideal_solar_cell_0.5_μm_thick_by_direct_absorption_percent": 22.8}, "ground_state": {"method": "r²SCAN", "program": "dft", "energy_above_hull_meV_per_atom": 0, "magnetic_order": "none"}, "notes_on_the_results": {"notes": ["Every transition is moved up by 0.15 eV, which makes the least direct gap 0.77 eV, as in HSE06. The band gap in HSE06 is 0.72 eV, and without phonons nothing is absorbed between the two.", "The transition across r²SCAN's least direct gap, at a point near k = (0.23, 0.22, 0), is weak: its Kane energy 2|p|²/m is 0.11 eV, as a mean over polarisations (0.14 across c and 0.06 along c). The first transition at that point whose mean Kane energy is 1 eV or more lies 1.51 eV higher.", "The polarisations' onsets lie close together: their spread, from where one reaches 1 per μm to where all do, is 0.01 eV.", "Up to 8 eV, the mean ε₂, smoothed by 0.1 eV, has peaks of 23 at 1.2 eV and 17 at 2.3 eV.", "Light of 589 nm lies above the direct gap, so the index there is the real part of a complex one, which we haven't tested and which can change fast with the wavelength. The mean index doesn't rise from 656 nm to 486, where it is 3.25 and 3.04, so it has no Abbe number.", "Sunlight (AM1.5G) offers 59.6 mA/cm² above the band gap of 0.72 eV, of which a film 500 nm thick on a mirror, with no reflection at its front, absorbs 56.0. With only the radiative loss of a perfect absorber with that gap, a film's efficiency would be 22.8%.", "The onsets share the error of HSE06's gap. In our tests on 27 semiconductors to which it gave under 1 eV, HSE06 missed the measured gap by 0.2 eV on average.", "The remaining notes are on the crystal's structure and ground state.", "At its size, the gap in r²SCAN is typically 20 to 40% too narrow, by our tests, and can be under half the real one."]}, "run_times": {"this_property": ["HSE06 single point with band energies (20 atoms, 36 k-points, bands at 6 k-points): 41 s on 32 vCPUs (AMD EPYC).", "r²SCAN single point with independent-particle optics (20 atoms, 50 k-points, 252 bands, k·p interpolation between the k-points): 2.8 min on 4 vCPUs (AMD EPYC).", "r²SCAN single point with independent-particle optics (20 atoms, 50 k-points, 1 k-point for the optics, 93 empty bands): 98 s on 4 vCPUs (AMD EPYC).", "Together these used 39 vCPU-minutes."]}}